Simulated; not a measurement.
{"formula": "La2Ir4AuAs3", "space_group": "P-4m2", "property": "optical response and colour of a metal", "method": {"name": "r²SCAN", "program": "dft", "known_error": "In our tests on 21 metals, its reflectance near 633 nm missed the measured one by 4 percentage points in the median, but by 19 to 28 in copper, TiN and AuAl₂, and in an earlier test by 38 in VN."}, "notes": ["The spectrum is that of independent particles, without local fields or spin–orbit coupling. The free electrons' damping isn't calculated, but taken as 0.1 eV. The transitions between bands are smeared by 0.1 eV, and their lifetimes, which would smooth peaks and dips, are left out.", "A reflectance is a flat surface's at normal incidence, and the colour is that of its mirror reflection in daylight. They and ε are means over polarisations. The film is free-standing and has that mean ε, and the sunlight is AM1.5G. The sphere is far smaller than the wavelength, and a value for a range is a mean over photon energy. The dip is the lowest clear local minimum from 390 to 750 nm, and its place is only rough.", "r²SCAN misplaces the f levels of La, so the transitions from or to them are unreliable.", "The lowest plasmon is taken as the first energy at which ε₁ rises through zero with an ε₂ under 2, or under 5 if that zero is sharp. The strongest peak of energy loss can lie far higher. Over 8 eV ε₁ often grazes zero, so the plasmon can be many eV wide, and another zero could have counted. Its energy hasn't been tested against measurement."], "values": {"unscreened_plasma_energy_of_free_electrons_eV": 3.02, "least_unscreened_plasma_energy_over_polarisations_eV": 2.32, "polarisation_of_plasmon_and_onset": "across c", "lowest_plasmon_eV": 14.27, "interband_onset_eV": null, "reflectance_percent": {"450 nm": 50, "550 nm": 48, "633 nm": 47, "650 nm": 47}, "permittivity_at_633_nm": {"ε1": 9.0, "ε2": 18}, "dip_in_reflectance": {"wavelength_nm": 670, "reflectance_percent": 46}, "interband_ε2": {"0.5 eV": 25, "0.75 eV": 27, "1 eV": 24, "1.25 eV": 28, "1.5 eV": 25, "2 eV": 19, "3 eV": 15, "5 eV": 8.6}, "colour_CIELAB": {"L*": 75, "a*": -1, "b*": -1, "C*": 1}, "sunlight_absorbed_by_an_opaque_piece_percent": 49, "daylight_through_a_10_nm_film_percent": 23, "width_of_hyperbolic_range_eV": 0.0, "absorption_of_a_small_sphere_in_water_um2_per_um3": {"400 to 700 nm": 12, "700 to 1350 nm": 4.8}, "mean_interband_ε2_from_800_to_2500_nm": 27}, "structure": {"cell": {"a": 4.245, "c": 10.563}, "sites": [["La", "2g", 0, 0.5, 0.255], ["Ir", "1a", 0, 0, 0], ["Ir", "1b", 0.5, 0.5, 0], ["Ir", "2g", 0, 0.5, 0.6456], ["Au", "1c", 0.5, 0.5, 0.5], ["As", "1d", 0, 0, 0.5], ["As", "2g", 0, 0.5, 0.8688]], "relaxed_in": "r²SCAN", "starting_structure": "a calculated one from the Alexandria database"}, "ground_state": {"method": "r²SCAN", "program": "dft", "energy_above_hull_meV_per_atom": 103, "magnetic_order": "none"}, "notes_on_the_results": {"notes": ["The free electrons' plasma energy is 3.02 eV (3.3 across c and 2.3 along c). The plasmon is given for light polarised across c, where the crystal conducts best. That polarisation's ε₁ first rises through zero at 0.53 eV, but with an ε₂ of 29 that is too damped to count as a plasmon. The lowest zero that is sharp, or has little loss, is the plasmon at 14.27 eV.", "Up to 8 eV, the mean ε₂ of the transitions between bands has local peaks of 28 at 0.7 eV and 21 at 2.5 eV. For light polarised across c, the ε₂ of the transitions between bands is already over 1 at 0.3 eV, the lowest energy that is looked at, so no onset is given. A clear window, in which it stays under 1 just above the plasmon, is looked for only where the plasmon lies under 5 eV.", "The absorption of a small sphere of it in water has no strong, clear peak between 0.5 and 5 eV, but rises to 49 μm² per μm³ by 5 eV. The sphere's plasmon needs ε₁ near −3.5 and a small ε₂.", "From 2.60 eV to 2.94 eV, ε₁ is negative for one polarisation and positive for another, and that is the widest of several such stretches. But to count as hyperbolic it has to be larger in size than ε₂ in both, and no such range is 0.05 eV wide. Within that stretch it comes nearest at 2.76 eV, where ε is 3.5 + 15i across c and −3.8 + 18i along c."]}, "run_times": {"this_property": ["r²SCAN single point with independent-particle optics (10 atoms, 294 k-points, 147-point k-mesh for the optics, 179 bands, k·p interpolation between the k-points): 2.0 min on 4 vCPUs (Intel Xeon)."]}}